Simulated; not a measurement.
{"formula": "ZrSe2", "space_group": "P-3m1", "property": "the optical frequencies, with the atoms that move in each", "method": {"name": "lattice dynamics at Γ, starting from the crystal as relaxed in rev-vdW-DF2", "program": "VASP 6.6.1", "run_in": "rev-vdW-DF2", "as_run": ["VASP calculated the vibrations at Γ from displacements in rev-vdW-DF2, for the relaxed crystal."], "in_general": "The harmonic frequencies at the zone centre of the primitive cell are calculated in the ground state's own method and magnetic order, for a metal or an insulator. They leave out the longitudinal shift, anharmonicity and the rest of the zone, so they can't show that a crystal is stable. Against 15 or more crystals' measurements, r²SCAN's and HSE06's highest frequency was typically 2 or 3% off, more if soft. Our DFT code gives the force constants, or VASP the forces on displaced atoms, from which our own scripts take them. The scripts impose the crystal's symmetry and the acoustic sum rule, and find the modes."}, "notes": ["VASP calculated the vibrations at Γ from displacements in rev-vdW-DF2, for the relaxed crystal."], "structure": {"cell": {"a": 3.765, "c": 6.145}, "sites": [["Zr", "1a", 0, 0, 0], ["Se", "2d", "1/3", "2/3", 0.2595]], "relaxed_in": "rev-vdW-DF2", "starting_structure": "a calculated one from the Materials Project"}, "values": {"lowest_optical_vibration_at_Γ_in_cm⁻¹": 97, "highest_vibration_at_Γ_without_the_longitudinal_shift_in_cm⁻¹": 243}, "notes_on_the_results": {"notes": ["Optical vibrations at Γ in cm⁻¹, each with the element that has the largest share of its kinetic energy: 97 (×2, 63% Zr), 143 (×2, 100% Se), 191 (100% Se), 243 (63% Zr). In a polar crystal these are the transverse frequencies.", "Each element's frequency in cm⁻¹, if one of its atoms moved in every primitive cell, all in step, with the other atoms held, as a root mean square over sites and directions: Zr 129 and Se 133. That leaves out the forces between an atom and its own copies, the nearest 3.8 Å away, so an atom that moved alone could be far faster. The root mean square of all the frequencies at Γ, with the three acoustic ones as zero, is 131 cm⁻¹."]}, "run_times": {"this_calculation": ["VASP, rev-vdW-DF2 forces in one displaced cell for Γ phonons, 3 runs (3 atoms, 320 k-points): 53 to 63 s each on 16 vCPUs, summing to 3.0 min."]}}